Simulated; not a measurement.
{"formula": "BiAsO4", "space_group": "I4_1/a", "property": "refractive index and optical absorption", "method": {"name": "r²SCAN by independent particles, moved to HSE06's gap, without excitons, local fields, phonons or spin–orbit coupling", "program": "dft", "known_error": "In our tests on 54 crystals with direct gaps over 1.2 eV, it missed the refractive index measured below the gap by 3% on average, while Abbe numbers were about a quarter too high, and absorption near the edge was often only half the measured."}, "notes": ["If p, d or f levels of Bi form a band edge, spin–orbit coupling mixes them, which can brighten a weak or forbidden transition, though not one that parity forbids, and can shrink the spread between polarisations.", "The onsets share the error of HSE06's gap. In our tests on 56 compounds of Tl, Pb or Bi, HSE06 without spin–orbit coupling missed the measured gap by 0.5 eV on average, and was usually too wide.", "Coordinates of k are in the reciprocal axes of the conventional cell.", "The remaining notes are on the crystal's structure and ground state.", "With spin–orbit coupling a gap in r²SCAN is usually too narrow, so it needn't be nearer the real one than the gap without."], "caution": "Some of these results are doubtful; see the notes after them.", "values": {"refractive_index_at_long_wavelengths": 2.16, "electronic_permittivity": 4.65, "refractive_index_at_589_nm": 2.22, "refractive_index_at_589_nm_by_polarisation": {"across c": 2.22, "along c": 2.2}, "birefringence_at_long_wavelengths": 0.025, "birefringence_at_589_nm": 0.026, "abbe_number": 27, "onset_of_direct_absorption_at_1_per_μm_eV": 4.56, "onset_above_band_gap_eV": 0.18, "onset_of_direct_absorption_at_10_per_μm_eV": 4.82, "direct_absorption_at_589_nm_per_μm": 0, "efficiency_of_an_ideal_solar_cell_0.5_μm_thick_by_direct_absorption_percent": 0.0}, "measured": ["Measured: refractive index 2.2 (β, at 589 nm, only one index listed).", "Measured: refractive index 2.2 (tetrarooseveltite, scheelite type, at 589 nm, mean index)."], "structure": {"origin_choice": 2, "cell": {"a": 5.096, "c": 11.702}, "sites": [["Bi", "4a", 0, 0.25, 0.125], ["As", "4b", 0, 0.25, 0.625], ["O", "16f", 0.14, 0.0044, 0.7023]], "relaxed_in": "r²SCAN", "starting_structure": "a calculated one from the Materials Project"}, "ground_state": {"method": "r²SCAN", "program": "dft", "energy_above_hull_meV_per_atom": 0, "magnetic_order": "none"}, "notes_on_the_results": {"notes": ["Every transition is moved up by 0.85 eV, which makes the least direct gap 4.55 eV, as in HSE06. The band gap in HSE06 is 4.38 eV, and without phonons nothing is absorbed between the two.", "The transition across r²SCAN's least direct gap, at a point near k = (0.53, 0.09, 0), is weak: its Kane energy 2|p|²/m is 0.98 eV, as a mean over polarisations (0.00 across c and 2.9 along c). The first transition at that point whose mean Kane energy is 1 eV or more lies 0.22 eV higher.", "Some polarisation reaches 1 per μm at 4.55 eV, and at 4.70 eV all of them do, a spread of 0.15 eV. By axis, it is first reached at 4.70 eV across c and 4.55 eV along c.", "Up to 12 eV, the mean ε₂, smoothed, has peaks of 6.0 at 6.4 eV and 6.7 at 7.3 eV.", "Spin–orbit coupling, which is left out, narrows the least direct gap by 0.57 eV, and may move the onsets by as much.", "The remaining notes are on the crystal's structure and ground state.", "Without spin–orbit coupling, a wide gap in r²SCAN of an oxide of Bi is typically within about 10% of the measured edge of absorption."]}, "run_times": {"this_property": ["HSE06 single point with band energies (12 atoms, 32 k-points, bands at 3 k-points): 12 s on 16 vCPUs (AMD EPYC).", "r²SCAN single point with independent-particle optics, 2 runs (12 atoms, 128 k-points): 11 s (1 k-point for the optics, 21 empty bands) and 2.2 min (35 empty bands) on 4 vCPUs (AMD EPYC).", "Together these used 13 vCPU-minutes."]}}